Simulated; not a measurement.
{"subject": "Segregation of Ge to the coincidence interface of Ru(0001) with Al-terminated α-Al2O3(0001)", "series": ["Guests at the coincidence interface of Ru(0001) with Al-terminated α-Al2O3(0001), in which the guest changes", "Ge at the interfaces of Ru (hcp), in which the other material or the faces that meet changes"], "method": "Plane-wave PAW r²SCAN, at a cutoff of 540 eV, with no spin–orbit coupling, zero-point energy or entropy. The periodic cell has 164 sites and one guest for every 0.76 nm² of the interface, 9.4 Å from its images. Its size is fixed, and its second interface, whose atoms are held, is 14.9 Å away across the Ru. The learned potential PET-MAD proposed forms at the interface from 19 starts. r²SCAN relaxed 4 of those forms, mostly the likeliest to be lowest. The perfect crystal, in a cell of 96 sites, was searched likewise. The starts had the guest both on sites and in holes, and an atom that it replaces goes to the perfect crystal. A guest beside a vacancy wasn't tried, and a large one may lie lower there. Nor was it tried on the sites of the Al2O3 or inside that, where it may lie lower. Relaxations ran to 0.015 eV/Å, looser than the program's default, on 6 k-points with a Gaussian smearing of 0.25 eV. Each energy is a single point on 31 k-points, at a smearing of 0.15 eV, with a search for lower electronic states, extrapolated to no smearing. In those the program solves a few k-points and interpolates to the rest, which isn't its default, and the search's trials take a coarser mesh. The other cells' meshes are about as dense. The other methods are such single points on r²SCAN's lowest structures, scaled to their own volume of Ru: PBEsol (510 eV, lengths × 0.9954) and RPBE (510 eV, lengths × 1.0116). Neighbours are an element's atoms up to 1.25 times as far as its nearest. A Bader charge is left out where the program warned that the basins are ill-defined. A segregation energy is a form's energy less that of the guest's lowest form in the perfect crystal, so a negative one means that the interface binds it. Whether the guest would dissolve or precipitate isn't tested.", "known_errors": "In our tests on 6 cases at interfaces, twice the area moved the lowest segregation energy by 0.04 eV on average (8% of the mean size, and at most 0.11 eV), and the change in the work of separation by 0.07 eV on average (8% of the mean size, and at most 0.18 eV). Harder searches on other potentials found a form over 0.05 eV lower, in the bulk or at the interface, in none of 20 random cases, and on the faces in 4 of 20. None of those tests had a compound wire or SiO2. ", "lab_check": "Too few measurements could be compared to pass or fail our segregation energies at interfaces. Against the only one, a loosely measured enthalpy at Al's interface with Al₂O₃, r²SCAN bound the guest too weakly, by 57% of the measured size.", "clean_interface": {"method": "r²SCAN", "surface_cells_of_wire_and_partner": [3, 1], "angle_between_their_shortest_lattice_vectors_deg": 30.0, "wire_strain_percent": 0, "partner_principal_strains_percent": [-1.6, -1.6], "wire_thickness_A": 14.9, "partner_thickness_A": 9.7, "wire_atoms_in_a_full_layer": 12, "wire_atoms_added_at_the_interface": 0, "wires_outer_layers": [{"atoms": 12, "spacing_from_the_partners_first_layer_A": 1.98}], "pairs_across_the_interface": {"Ru-Al": {"shortest_A": 2.57, "within_3.2_A": {"pairs_per_nm2": 15.8, "mean_A": 2.57}}, "Ru-O": {"shortest_A": 2.3, "within_2.54_A": {"pairs_per_nm2": 15.8, "mean_A": 2.3}}}, "work_of_separation_J_m2": 1.55, "work_of_parting_one_layer_within_the_wire_J_m2": 6.49, "found_by": "learned potentials' searches over translations and the number of the wire's atoms, with the lowest forms relaxed in r²SCAN. The orientation and termination were chosen, and the interface was kept sharp.", "works_between_the_materials": "They're of this form in a slab with the oxide's far face bare, since a second interface raises them."}, "in_the_perfect_crystal": [{"form": "in place of Ru", "r²SCAN": {"site_without_the_guest": {"neighbours": "12 Ru at a mean 2.67 Å", "Voronoi_volume_A3": 13.5}, "guest_to_neighbours_A": {"Ru": [2.66, 2.66, 2.66, 2.66, 2.66, 2.66, 2.73, 2.73, 2.73, 2.73, 2.73, 2.73]}, "guest_Voronoi_volume_A3": 13.9, "largest_move_of_the_host_A": 0.03, "guest_Bader_charge_e": 0.19}}], "at_the_interface": [{"form": "in place of Ru, 1.0 Å from the plane", "such_places_per_nm2": 15.79, "r²SCAN": {"site_without_the_guest": {"neighbours": "1 O at a mean 2.30 Å, 9 Ru at a mean 2.66 Å and 1 Al at a mean 2.57 Å", "Voronoi_volume_A3": 13.2}, "guest_to_neighbours_A": {"Ru": [2.55, 2.55, 2.57, 2.64, 2.64, 2.67, 2.68, 2.79, 2.8], "O": [2.58], "Al": [2.66]}, "guest_Voronoi_volume_A3": 13.8, "largest_move_of_the_host_A": 0.16}}, {"form": "in place of Ru, 3.0 Å from the plane", "such_places_per_nm2": 5.26, "r²SCAN": {"site_without_the_guest": {"neighbours": "12 Ru at a mean 2.66 Å", "Voronoi_volume_A3": 13.4}, "guest_to_neighbours_A": {"Ru": [2.58, 2.58, 2.58, 2.73, 2.73, 2.73, 2.73, 2.73, 2.73, 2.75, 2.75, 2.75]}, "guest_Voronoi_volume_A3": 13.8, "largest_move_of_the_host_A": 0.06, "guest_Bader_charge_e": 0.29, "segregation_energy_eV": -0.02}}, {"form": "in place of Ru, 3.0 Å from the plane", "such_places_per_nm2": 5.26, "r²SCAN": {"site_without_the_guest": {"neighbours": "12 Ru at a mean 2.65 Å", "Voronoi_volume_A3": 13.2}, "guest_to_neighbours_A": {"Ru": [2.56, 2.56, 2.56, 2.68, 2.68, 2.68, 2.72, 2.72, 2.72, 2.72, 2.72, 2.72]}, "guest_Voronoi_volume_A3": 13.4, "largest_move_of_the_host_A": 0.04, "guest_Bader_charge_e": 0.31, "segregation_energy_eV": 0.06}}, {"form": "in place of Ru, 3.0 Å from the plane", "such_places_per_nm2": 5.26, "r²SCAN": {"site_without_the_guest": {"neighbours": "12 Ru at a mean 2.65 Å", "Voronoi_volume_A3": 13.2}, "guest_to_neighbours_A": {"Ru": [2.56, 2.56, 2.56, 2.69, 2.69, 2.69, 2.72, 2.72, 2.72, 2.72, 2.72, 2.72]}, "guest_Voronoi_volume_A3": 13.5, "largest_move_of_the_host_A": 0.04, "guest_Bader_charge_e": 0.31, "segregation_energy_eV": 0.13}}], "cohesion": {"method": "The cell is parted between its two materials by 13 Å of vacuum, with a dipole correction, and relaxed. The change in the work of separation is the guest's energy on the faces less that in its lowest form at the interface (Rice and Wang's measure), so a positive one strengthens it and a negative one embrittles it. This is ideal brittle parting, with no plasticity, and it matters only as far as the guest gathers there. r²SCAN relaxed 3 of the potential's forms on the faces. The two materials stay joined at the cell's second interface.", "lab_check": "This sort missed its lab check, of the sign of a guest's effect on adhesion. With the guest in the lowest form that counted on either face, r²SCAN (in some cases r²SCAN+rVV10) had the right sign in 12 of 13 cases where it lowers a measured adhesion, and in 6 of 11 where it raises one (3 of 11 before we found values on oxides' faces unsound, and stopped counting them). With the guest kept on the wire's face those were 9 of 13 and 9 of 11. Most of the measurements are loose, and a bare face can be far more reactive than a real one.", "with_the_guest_on_the_face_of_the_wire": {"form": "in place of Ru, 0.1 Å beyond the outermost plane of the face of Ru", "r²SCAN": {"site_without_the_guest": {"neighbours": "9 Ru at a mean 2.66 Å"}, "guest_to_neighbours_A": {"Ru": [2.73, 2.73, 2.73, 2.74, 2.74, 2.74, 2.74, 2.74, 2.74]}, "largest_move_of_the_host_A": 0.05, "guest_Bader_charge_e": 0.02, "change_in_work_function_eV": -0.04, "segregation_energy_eV": -1.7}, "at_this_coverage": {"r²SCAN": {"J_m2": -0.2, "percent_of_the_clean_work": -13.2}}}, "with_the_guest_on_the_face_of_the_other_material": "No value is given. In this cell a guest there can trade electrons with the wire, through the second interface, which it couldn't once they were parted. "}, "structure": {"about": "The lowest form at the interface, relaxed in r²SCAN, in Å, from the guest outwards. The interface is normal to z.", "cell": [[8.113, 4.684, 0.0], [-8.113, 4.684, 0.0], [0.0, 0.0, 24.559]], "atoms": "Ge 0.00 0.00 0.00; Ru 1.34 0.81 -2.02; Ru -0.03 -1.56 -2.02; Ru -1.41 0.81 -2.00; O 0.02 -0.07 2.58; Ru -1.37 -2.25 0.13; Ru 1.26 2.32 0.13; Al -1.37 0.78 2.14; Ru 1.26 -2.35 0.13; Ru 2.68 0.07 0.13; Ru -1.39 2.42 0.13; Ru -2.80 0.00 0.13; O -1.35 -2.20 2.43; O 1.19 2.32 2.44; O 1.19 -2.35 2.43; Ru 2.66 -1.54 -1.91; O 2.69 0.14 2.44; Ru -2.73 -1.54 -1.92; Ru -0.03 3.13 -1.92; O -1.35 2.48 2.43; Al 2.67 -1.55 2.13; O -2.86 -0.02 2.43; Al 1.32 0.80 3.45; Al -0.04 -1.53 3.71; Ru -0.04 0.02 -4.07; Ru 1.32 -3.89 -1.93; Ru 4.03 0.80 -1.93; Ru -4.10 0.80 -1.93; Al 2.67 3.14 2.12; Al -2.74 -1.55 3.42; Ru 0.02 4.66 0.13; Ru -4.04 2.33 0.12; Ru -4.03 -2.36 0.12; Al -0.03 3.14 3.69; O 1.34 -0.67 4.62; O 0.06 1.54 4.63; Ru 2.69 0.01 -4.09; Ru 1.33 -2.33 -4.09; Ru 1.32 2.38 -4.09; Ru -1.40 -2.34 -4.09; Ru -1.39 2.37 -4.09; Ru -2.75 0.01 -4.08; O -1.49 -0.82 4.62; O -3.99 2.27 2.42; O 0.06 4.61 2.43; O 4.12 2.26 2.42; Ru 5.30 -0.01 0.12; Al 1.32 -3.88 3.41; Ru -5.45 0.09 0.12; O 2.59 1.54 4.59; Al 4.02 0.79 3.68; Al -4.09 0.80 3.68; O 0.05 -3.16 4.59; O -2.72 1.67 4.58; Al -1.38 0.80 5.55; O 5.25 -0.02 2.42; Ru 5.37 -1.54 -1.93; O -5.41 0.14 2.42; Ru -5.44 -1.54 -1.92; O 2.59 -3.14 4.58; O -2.73 -3.02 4.58; O -4.02 -0.82 4.58; Ru 4.02 -2.32 -4.06; O 4.10 -0.83 4.58; Ru -4.09 -2.32 -4.06; Al 1.32 0.80 6.04; Al 2.68 -1.55 5.55; Ru -0.03 -1.54 -6.20; Ru 1.32 0.80 -6.21; Ru -1.39 0.80 -6.21; Al 5.38 -1.55 3.41; Ru 5.38 0.02 -4.07; Ru -5.44 0.02 -4.07; Al -2.73 -1.54 6.03; O -0.14 0.05 6.80; Ru 2.67 -1.54 -6.20; Ru -0.03 3.14 -6.20; Ru -2.74 -1.54 -6.20; Ru 6.72 0.80 -1.92; Al 6.73 0.80 2.12; O -1.37 2.25 6.80; Al 1.32 -3.89 6.03; O -2.66 0.10 6.80; O 1.41 -2.25 6.80; O 2.70 -0.09 6.80; O -1.36 -2.44 6.80; O 1.41 2.44 6.80; Ru 4.03 0.80 -6.21; Ru 1.32 -3.89 -6.21; Ru -4.09 0.80 -6.21; Al -5.44 -1.54 5.54; Al -0.03 -1.54 7.86; O 6.64 -0.80 4.58; O 3.92 -2.29 6.79; O 3.92 2.40 6.79; O -6.78 -0.66 4.59; Al 5.38 -1.54 6.03; Al -1.39 0.80 8.12; Ru -0.04 0.02 -8.33; Ru 5.37 -1.54 -6.21; Ru -5.44 -1.54 -6.21; Al -0.03 3.14 7.86; Al 2.67 -1.54 8.12; O -5.42 -0.09 6.79; O 5.46 0.09 6.79; Al 6.73 0.80 5.54; Ru 2.67 0.02 -8.35; Ru 1.32 -2.32 -8.35; Ru 1.32 2.36 -8.35; Ru -1.39 -2.32 -8.35; Ru -1.38 2.36 -8.35; Ru -2.74 0.02 -8.35; Al 4.03 0.80 7.86; Al -4.09 0.80 7.86; Ru 8.08 0.02 -4.06; O 1.28 -0.82 8.96; O -1.32 -0.77 8.96; O -0.06 1.64 8.96; Ru 6.73 0.80 -6.21; O -0.06 -3.04 8.96; O 2.74 1.57 8.96; O -2.78 1.52 8.96; Ru 4.02 -2.32 -8.35; Ru 4.02 2.36 -8.35; Al 1.32 0.80 9.58; O 4.00 -0.70 8.96; O 1.28 3.87 8.96; O -1.32 3.92 8.96; O -4.12 -0.70 8.96; Al -5.44 -1.54 8.12; Ru 5.37 0.02 -8.35; Ru -5.44 0.02 -8.35; Al -2.74 -1.54 9.58; Al 1.32 -3.88 9.58; O 7.97 0.05 6.79; O 5.34 1.52 8.96; O -5.37 1.57 8.96; Al 6.73 0.80 8.12; Ru -0.03 -1.54 -10.47; Ru -1.38 0.80 -10.47; Ru 1.32 0.80 -10.50; Ru 2.67 -1.54 -10.47; Ru -0.03 3.14 -10.46; Ru -2.74 -1.54 -10.50; Al 5.38 -1.54 9.58; Ru 4.03 0.80 -10.46; Ru -4.09 0.80 -10.46; Ru 1.32 -3.89 -10.50; Ru 8.08 0.02 -8.35; Ru 5.38 -1.54 -10.50; Ru -5.44 -1.54 -10.47; Ru -0.04 0.01 12.03; Ru 1.32 -2.32 12.03; Ru 2.68 0.02 12.03; Ru -1.38 -2.33 12.03; Ru 1.32 2.37 12.03; Ru -1.38 2.36 12.03; Ru -2.74 0.03 12.03; Ru 6.73 0.80 -10.47; Ru 4.02 -2.33 12.03; Ru 4.02 2.36 12.03; Ru 5.38 0.03 12.03; Ru -5.43 0.02 12.03; Ru 8.07 0.01 12.03"}, "run_times": ["relaxations with the learned potential PET-MAD, which propose the guest's sites, 3 runs (96 to 164 atoms): 141 to 430 s each on 16 vCPUs (AMD EPYC, Intel Xeon).", "r²SCAN relaxation, 9 runs (96 to 164 atoms): 108 to 1,663 s each on 8 vCPUs (AMD EPYC, Intel Xeon).", "r²SCAN single point, with a search for lower electronic states, in the DFT code, 7 runs (96 to 164 atoms): 428 to 2,872 s each on 16 vCPUs (AMD EPYC, AMD EPYC 9755, Intel Xeon, Intel Xeon 6975P-C).", "PBEsol stresses of the perfect crystal, for its lattice, in the DFT code (2 atoms): 13 s on 16 vCPUs (AMD EPYC).", "PBEsol single point, with a search for lower electronic states, in the DFT code, 2 runs (96 atoms): 361 to 668 s each on 8 vCPUs (AMD EPYC, Intel Xeon).", "RPBE stresses of the perfect crystal, for its lattice, in the DFT code (2 atoms): 13 s on 16 vCPUs (AMD EPYC).", "RPBE single point, with a search for lower electronic states, in the DFT code, 2 runs (96 atoms): 391 to 516 s each on 8 vCPUs (AMD EPYC).", "PBEsol single point, with a search for lower electronic states, in the DFT code (164 atoms): 530 s on 16 vCPUs (Intel Xeon).", "PBEsol single point, with a search for lower electronic states, in the DFT code, 2 runs (164 atoms): 27 to 37 s each on one H200.", "RPBE single point, with a search for lower electronic states, in the DFT code (164 atoms): 1,220 s on 16 vCPUs (Intel Xeon).", "RPBE single point, with a search for lower electronic states, in the DFT code, 2 runs (164 atoms): 28 to 42 s each on one H200.", "r²SCAN relaxation (164 atoms): 19 s on one H200.", "r²SCAN relaxation, 3 runs (164 to 165 atoms): 367 to 1,171 s each on 16 vCPUs (AMD EPYC, Intel Xeon).", "r²SCAN relaxation (164 atoms): 31 s on one H100.", "r²SCAN single point, with a search for lower electronic states, in the DFT code (164 atoms): 70 s on one H200.", "r²SCAN single point, with a search for lower electronic states, in the DFT code, in which at least one calculation stopped for want of memory: 180 s on 16 vCPUs (AMD EPYC).", "r²SCAN single point, with a search for lower electronic states, in the DFT code (164 atoms): 77 s on one H100.", "PBEsol single point, with a search for lower electronic states, in the DFT code (164 atoms): 62 s on one H100.", "RPBE single point, with a search for lower electronic states, in the DFT code (164 atoms): 41 s on one H100."]}